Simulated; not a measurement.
{"material": "amorphous Ti₃₀Ga₂₉Ge₂₁Si₂₀ oxide", "nominal_atomic_percent": {"Ga": 10.16, "Ge": 7.36, "O": 64.97, "Si": 7.01, "Ti": 10.51}, "how_its_cells_were_made": "The learned potential PET-MAD-S 1.6 cooled 6 melts of about 99 atoms (starting temperature 3400 to 3700 K) at 75 to 82 K/ps, with its pressure corrected to DFT's, to 45% of their starting temperature, and then to 300 K in a few ps. VASP, in r²SCAN+rVV10 without spin, then relaxed each glass's atoms and volume at 0 K. Springs kept the hot anions from pairing. So fast a quench leaves more disorder than a real glass has, and the composition may really crystallise or unmix.", "cell": "Number 4 of 6. One cell's values scatter about the glass's.", "atoms_in_the_cell": {"Ga": 10, "Ge": 7, "O": 65, "Si": 7, "Ti": 11}, "structure": {"method": "A learned potential's quench, last relaxed in r²SCAN+rVV10 by our DFT code.", "cubic_cell_side_angstrom": 10.904, "positions_angstrom": {"Ga": [[8.85, 6.86, 8.61], [1.59, 5.44, 0.5], [4.46, 10.74, 1.29], [9.72, 2.65, 1.5], [10.35, 9.07, 9.68], [0.55, 1.47, 3.78], [2.35, 5.12, 5.43], [2.79, 8.19, 5.72], [7.17, 1.49, 8.68], [9.96, 10.28, 1.92]], "Ge": [[1.54, 9.03, 0.87], [5.24, 9.38, 9.38], [0.64, 2.15, 9.36], [6.11, 0.57, 4.14], [5.19, 0.5, 6.91], [1.42, 6.77, 8.45], [9.38, 5.45, 0.46]], "O": [[7.37, 6.03, 7.86], [1.56, 7.25, 1.09], [6.39, 2.03, 0.54], [8.93, 1.03, 1.57], [2.1, 6.96, 4.53], [1.54, 3.46, 8.67], [8.32, 9.5, 1.44], [10.28, 1.76, 8.27], [10.01, 9.98, 8.23], [0.06, 2.47, 0.14], [8.59, 8.31, 9.98], [10.73, 7.25, 9.07], [5.85, 2.16, 6.9], [3.08, 9.63, 1.35], [8.56, 5.29, 4.5], [1.94, 8.25, 7.51], [6.98, 6.98, 5.44], [2.52, 9.9, 5.25], [7.83, 0.77, 4.34], [1.85, 1.08, 10.04], [6.2, 4.5, 5.7], [8.3, 5.61, 9.99], [10.87, 9.89, 0.37], [2.43, 3.82, 0.81], [10.41, 2.91, 3.25], [6.1, 5.59, 3.34], [8.69, 9.18, 4.81], [8.08, 0.8, 7.31], [1.4, 1.16, 2.21], [1.56, 10.82, 7.53], [3.76, 9.85, 8.51], [5.2, 2.06, 4.28], [5.66, 10.44, 5.52], [8.06, 0.53, 10.03], [1.57, 9.04, 9.81], [2.42, 5.92, 9.65], [4.34, 7.41, 6.17], [10.22, 0.05, 3.61], [5.74, 10.18, 0.02], [9.3, 7.03, 1.27], [0.63, 4.53, 5.02], [5.66, 5.13, 10.81], [0.64, 8.99, 2.54], [3.87, 1.51, 0.82], [1.9, 5.7, 7.18], [10.89, 5.11, 10.63], [3.73, 4.65, 4.23], [6.71, 7.53, 0.92], [4.98, 5.58, 8.18], [5.84, 10.85, 2.53], [9.43, 7.3, 6.86], [4.5, 7.94, 10.25], [1.5, 1.5, 5.27], [4.02, 6.25, 1.95], [6.13, 8.41, 8.2], [3.42, 3.88, 6.6], [7.06, 3.24, 9.06], [10.06, 0.32, 5.97], [4.87, 3.74, 2.06], [4.19, 3.39, 9.54], [8.89, 4.27, 1.63], [0.64, 5.43, 2.47], [10.33, 6.95, 4.08], [5.78, 0.17, 8.53], [3.6, 1.09, 6.56]], "Si": [[2.19, 9.64, 8.44], [9.62, 0.46, 7.53], [8.19, 8.07, 0.67], [2.23, 0.35, 6.08], [9.08, 10.74, 4.78], [4.6, 5.07, 2.93], [6.96, 5.5, 4.69]], "Ti": [[6.54, 4.9, 9.13], [3.12, 4.34, 8.44], [0.91, 7.22, 3.08], [4.92, 3.08, 0.4], [7.34, 0.46, 0.68], [4.93, 3.19, 5.71], [10.37, 4.77, 3.78], [5.76, 6.96, 7.15], [5.12, 6.78, 0.54], [8.88, 7.4, 5.23], [2.02, 2.03, 0.79]]}}, "density": {"method": "The volume that VASP's r²SCAN+rVV10 gave after the learned potential's quench.", "known_error": "It was 4% from the measured density (root mean square) in 45 oxide glasses and dense films.", "g_per_cm3": 3.8}, "thermal_conductivity": {"method": "Calculated by the harmonic theory of Allen and Feldman, in r²SCAN+rVV10 without spin, by our plane-wave PAW DFT code. That relaxed the cell's atoms again at its volume, to 0.003 eV/Å, and found its force constants by perturbation theory, at 500 eV and Γ. They were interpolated to 4×4×4 wavevectors, with the long-ranged forces of the Born charges. A mode's diffusivity sums its couplings to the others by the heat flux, and we gave that sum's delta function a Gaussian's standard deviation of 1.2 meV, which is four spacings of the lower half of the modes. The modes have Bose–Einstein statistics, and the structure is frozen at every temperature. Anharmonicity, the long free paths of sound waves, any electrons' heat and a film's interfaces are left out.", "known_error": "It usually reads low, and it failed its check on films. For about 55 bulk oxide glasses at room temperature, it gave a median 0.8 of the measured value, and 0.65 to 1.1 for eight in ten. About a quarter of those were measured as diffusivities, which we multiplied by our own heat capacities. For 19 oxide and nitride films the median was 0.8 too, but that range was 0.5 to 1.6, and it predicted the changes between one laboratory's films no better than assuming none. In–Zn and In–Ga–Zn oxides read 0.45 to 0.75, and no oxide of Hf or Zr could be checked. Other temperatures are nearly unchecked, and the cold values can be much lower still, as Si₃N₄'s was at 100 K.", "at_300_k_w_per_m_k": 0.828, "along_x_y_and_z_at_300_k_w_per_m_k": [0.864, 0.772, 0.847], "by_temperature_w_per_m_k": {"100 K": 0.45, "150 K": 0.602, "200 K": 0.704, "250 K": 0.775, "300 K": 0.828, "400 K": 0.896, "500 K": 0.937, "600 K": 0.962}}, "dielectric_response": {"method": "Perturbation theory in r²SCAN+rVV10 by our DFT code, on a shifted 2×2×2 mesh, with the ions' part from the harmonic modes at Γ. One soft mode can dominate that part in a cell.", "known_error": "These weren't themselves checked against measurements. In 356 oxide cells both constants were a median 2% above those of a method in VASP, whose static constant erred by about 25% against measured oxides. That one was 1.6 to 1.8 times too high for five of nine films with much La or Zr, and only 0.4 to 0.6 of the four highest measured constants, those of Nb₂O₅, SrTa₂O₆, LaLuO₃ and a bismuth borate.", "electronic_dielectric_constant": 3.43, "static_dielectric_constant": 11.3, "mean_born_charges_e": {"Ga": 3.19, "Ge": 3.53, "O": -1.99, "Si": 3.61, "Ti": 4.32}}, "run_times": ["r²SCAN+rVV10 relaxation, perturbation theory with a field and Allen–Feldman sums in our DFT code (100 atoms): 459 s on 16 vCPUs (AMD EPYC)."]}